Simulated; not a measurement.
{"formula": "MnN", "space_group": "Fm-3m", "property": "plasma frequency and Fermi velocity", "method": {"name": "r²SCAN", "program": "The DFT code and BoltzTraP2 26.3.1", "known_error": "In our tests on 28 metals, its plasma frequencies missed the measured ones by 13% in the median and were mostly too high, most of all in the magnets Fe and FeSn, at 1.7 and 2.6 times the measured."}, "notes": ["BoltzTraP2 interpolated the bands from 468 irreducible k-points. The sums over the Fermi surface are at 300 K, without spin–orbit coupling, averaged over magnetic domains. The plasma frequency is Drude's, unscreened. All electrons are taken to have one mean free path λ, which isn't calculated. Correlations that make electrons heavier are left out.", "These are the figures of the magnetic order that is given, and can change much with that order.", "The remaining notes are on the crystal's structure and ground state.", "r²SCAN can give a metal moments that are too large, or that the real one lacks, and can choose the wrong order.", "r²SCAN's large moments on Mn made several metals' volumes over 5% too large in our tests."], "caution": "The crystal's structure or ground state is in some doubt; see the notes after the results.", "values": {"plasma_frequency_eV": 6.2, "rms_fermi_velocity_1e5_m_per_s": 6.64, "resistivity_times_mean_free_path_1e-16_ohm_m2": 8.79}, "structure": {"cell": {"a": 4.188}, "sites": [["Mn", "4a", 0, 0, 0], ["N", "4b", 0.5, 0.5, 0.5]], "relaxed_in": "r²SCAN", "starting_structure": "a calculated one from the Materials Project"}, "ground_state": {"method": "r²SCAN", "program": "dft", "energy_above_hull_meV_per_atom": 0, "magnetic_order": "antiferromagnetic"}, "notes_on_the_results": {"notes": ["The remaining notes are on the crystal's structure and ground state.", "In its magnetic order, a distortion strains the crystal by up to 1.0%, which is averaged out in the structure that is given."]}, "run_times": {"this_property": ["r²SCAN single point with band energies (4 atoms, 5,324 k-points, bands at 189 k-points, spin-polarised): 27 s on 4 vCPUs (Intel Xeon).", "r²SCAN single point with band energies, 2 runs (4 atoms, 5,324 k-points, spin-polarised): 9 s (bands at 320 k-points) and 13 s (bands at 468 k-points) on 16 vCPUs.", "BoltzTraP2, band interpolation and Boltzmann transport, 2 runs (4 atoms, 6 bands): 12 s (468 irreducible k-points) and 14 s (189 irreducible k-points) on 4 vCPUs (AMD EPYC).", "Together these used 9.4 vCPU-minutes."]}}